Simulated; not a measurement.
{"formula": "NiRu2Pt", "space_group": "Pmma", "property": "relaxed structure and formation energy", "method": {"name": "r²SCAN", "program": "dft", "known_error": "On magnetic metals in our tests, it missed measured formation enthalpies by 0.08 eV per atom and volumes by 2% on average. Its competing phases and elements may have used any of our builds. Put on one zero, their energies agreed within 0.13 meV per atom in nine of ten, but about one magnetic run in fifty ended in another state."}, "notes": ["A learned potential took the relaxation's first steps, and DFT finished it. No distortion of lower symmetry was looked for, except any that an order of spins or orbitals brings, so the crystal may be unstable against one.", "The values with spin–orbit coupling rest on a further run, with no atom moved and the spins started along c. All the others leave it out.", "The hull is built from a list of measured and predicted phases of these elements, in the same method. Most of those were relaxed by a learned potential and then loosely by DFT, which in a few left the potential's cell as it was.", "In our tests the cohesive energies of 22 transition metals missed by 0.4 eV per atom on average, and a compound carries its elements' errors in proportion.", "The states at the Fermi level are averaged over about 0.1 eV.", "A label such as Ru1 counts that element's sites, in the structure's order.", "The formation energy is relative to ferromagnetic fcc Ni, hcp Ru and fcc Pt.", "Our list of phases has no other structure of this formula, so none was compared."], "caution": "Some of these results are doubtful; see the notes after them.", "structure": {"cell": {"a": 3.764, "b": 3.724, "c": 7.602}, "sites": [["Ni", "2e", 0.25, 0, 0.1284], ["Ru", "2e", 0.25, 0, 0.6179], ["Ru", "2f", 0.25, 0.5, 0.3807], ["Pt", "2f", 0.25, 0.5, 0.8741]], "relaxed_in": "r²SCAN", "before_relaxation": {"source": "a calculated one from the Alexandria database", "space_group": "Pmma", "cell": {"a": 3.802, "b": 3.767, "c": 7.667}, "sites": [["Ni", "2e", 0.25, 0, 0.129], ["Ru", "2e", 0.25, 0, 0.6192], ["Ru", "2f", 0.25, 0.5, 0.3806], ["Pt", "2f", 0.25, 0.5, 0.8738]]}}, "values": {"formation_energy_eV_per_atom": 0.017, "energy_above_hull_meV_per_atom": 83, "cohesive_energy_eV_per_atom": 5.71, "band_gap_eV": 0.0, "states_at_fermi_level_per_eV_per_atom": 0.96, "unenhanced_sommerfeld_coefficient_mJ_per_K2_per_mol_of_atoms": 2.25, "density_g_per_cm3": 14.21, "volume_Å3_per_atom": 13.32, "magnetic_order": "antiferromagnetic", "kind_of_order_is_decided_in_this_method": true, "net_moment_μB_per_formula_unit": 0.0, "formation_energy_with_spin_orbit_eV_per_atom": 0.018, "band_gap_with_spin_orbit_eV": 0.0, "states_at_fermi_level_with_spin_orbit_per_eV_per_atom": 0.95, "dimensions_of_bonding": 3, "is_polar": false, "nearest_neighbours_Å": {"Ru–Ru": 2.59, "Ni–Pt": 2.65}, "neighbours": {"Ni": "6 Pt (4 at 2.65 and 2 at 2.68 Å), 4 Ru (2 at 2.67 and 2 at 2.69 Å) and 2 Ni at 2.71 Å [cuboctahedron]", "Ru1": "8 Ru (2 at 2.59, 2 at 2.60 and 4 at 2.65 Å), 2 Pt at 2.69 Å and 2 Ni at 2.69 Å [cuboctahedron]", "Ru2": "8 Ru (2 at 2.59, 2 at 2.61 and 4 at 2.65 Å), 2 Ni at 2.67 Å and 2 Pt at 2.70 Å [cuboctahedron]", "Pt": "6 Ni (4 at 2.65 and 2 at 2.68 Å), 2 Pt at 2.68 Å and 4 Ru (2 at 2.69 and 2 at 2.70 Å) [cuboctahedron]"}, "lowest_mixture_of_other_formulas": [{"formula": "NiPt", "space_group": "P4/mmm", "share_of_atoms": 0.5, "formation_energy_eV_per_atom": -0.132, "structure_is_from": "the Materials Project"}, {"formula": "Ru", "share_of_atoms": 0.5}], "energy_above_that_mixture_meV_per_atom": 83}, "notes_on_the_results": {"notes": ["DFT often gives a metal weak moments that the real one lacks, so this one's may not be real."]}, "run_times": {"relaxation_and_ground_state": ["The learned potential PET-OMat, first guess at the structure, which DFT may not use (8 atoms): 8 s on 4 vCPUs (Intel Xeon).", "r²SCAN single point, 7 runs (8 atoms): from 16 s (72 k-points, spin-polarised) to 54 s (294 k-points, spin-polarised, light settings) on 4 vCPUs (Intel Xeon), summing to 3.1 min.", "r²SCAN single point, 10 runs (spin-polarised): from 14 s (16 atoms, 160 k-points, light settings) to 38 s (8 atoms, 800 k-points) on 16 vCPUs, summing to 3.4 min.", "r²SCAN relaxation, 2 runs (8 atoms, 392 k-points, spin-polarised, 5 steps): 10 to 25 s each on 16 vCPUs.", "r²SCAN single point (16 atoms, 150 k-points, spin-polarised, light settings): 43 s on 16 vCPUs (Intel Xeon).", "r²SCAN single point with band energies (16 atoms, 400 k-points, bands at 212 k-points, spin-polarised): 84 s on 16 vCPUs (Intel Xeon).", "r²SCAN single point with density of states (16 atoms, 98 k-points, 784-point k-mesh for the density of states, spin-polarised): 21 s on 16 vCPUs (AMD EPYC).", "r²SCAN+SOC single point with density of states (16 atoms, 98 k-points, 784-point k-mesh for the density of states): 3.5 min on 16 vCPUs (Intel Xeon).", "Together these used 2.9 vCPU-hours."]}}